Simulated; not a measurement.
{"formula": "Cs2AgBr2F2", "space_group": "Cmce", "property": "altermagnetism and spin splitting", "method": {"name": "r²SCAN+rVV10", "program": "dft", "known_error": "Its classing of a given order agreed with a second analysis for all 137 antiferromagnets in our tests, so it is as sure as the calculated order and structure."}, "notes": ["These values belong to the calculated collinear order, which may well not be the real one, and another order would have others.", "The remaining notes are on the crystal's structure and ground state.", "Without a U, the gap in r²SCAN+rVV10 of a compound with moments on an open d shell can be several times too narrow.", "r²SCAN+rVV10 can choose the wrong magnetic order, or give one to a crystal that really has none."], "caution": "The crystal's structure or ground state is in some doubt; see the notes after the results.", "structure": {"cell": {"a": 16.226, "b": 6.972, "c": 6.972}, "sites": [["Cs", "8d", 0.3839, 0, 0], ["Ag", "4a", 0, 0, 0], ["Br", "8d", 0.1604, 0, 0], ["F", "8f", 0, 0.2142, 0.214]], "relaxed_in": "r²SCAN+rVV10", "starting_structure": "a calculated one, made by putting other elements into a structure from the Materials Project or the Crystallography Open Database and relaxing it with the learned potential PET-OMat"}, "values": {"is_altermagnet": false, "largest_spin_moment_within_a_sphere_μB": 0.43, "best_other_order_less_best_altermagnet_meV_per_magnetic_atom": -7.9}, "ground_state": {"method": "r²SCAN+rVV10", "program": "dft", "energy_above_hull_meV_per_atom": 24, "magnetic_order": "antiferromagnetic", "kind_of_order_is_decided_in_this_method": false}, "notes_on_the_results": {"notes": ["In the calculated order, spins are parallel out to 6.97 Å, and opposed in all of the Ag–Ag pairs at 8.83 Å and in none at 9.86 Å. The real crystal's pattern can be another.", "It isn't an altermagnet, since a translation takes one spin's atoms to the other's, which makes the two spins' bands the same at every k-point. Of the orders that were searched, the best altermagnet lies 7.9 meV per Ag higher. That compares the best order of each sort on the structure and k-points of the search's rougher runs, and so leaves out what each gains by relaxing.", "The remaining notes are on the crystal's structure and ground state.", "The magnetic order is undecided, since the lowest states are too close to rank with confidence.", "The gap depends on the order: in r²SCAN+rVV10 and on the same k-points, another state, with a net moment of 1.0 μB per formula unit, has a gap that is 0.06 eV narrower."]}}